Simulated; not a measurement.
{"title": "Cl* + H* → HCl(g), at the two atoms of one dimer (Si–Cl and Si–H) on Si₀.₅Ge₀.₅(001)-2×1, strained to the lattice of Si (−2.0%)", "sort": "recombinative desorption", "process": "epitaxy on Si₀.₅Ge₀.₅ from the vapour, or its doping, pretreatment or contamination", "equation": "Cl* + H* → HCl(g)", "surface": "Si₀.₅Ge₀.₅(001)-2×1, strained to the lattice of Si (−2.0%): rows of dimers, eight to a cell. It is clean but for the reacting site. The site is the two atoms of one dimer (Si and Si), of which the first bears Cl and the second H. In the equation, * marks a group on the surface.", "series": [{"series": "recombinative desorption, as the crystal changes (reaction: Cl* + H* → HCl(g); face: (001)-2×1; cover of the other sites: none; strain: that of growth on Si; at the two atoms of one dimer (Si–Cl and Si–H))", "what_changes": "the crystal", "here": "Si₀.₅Ge₀.₅"}, {"series": "recombinative desorption, as the reaction changes (crystal: Si₀.₅Ge₀.₅; face: (001)-2×1; cover of the other sites: none; site: the two atoms of one dimer; strain: that of growth on Si)", "what_changes": "the reaction", "here": "Cl* + H* → HCl(g), at the two atoms of one dimer (Si–Cl and Si–H)"}, {"series": "recombinative desorption, as the cover of the other sites changes (reaction: Cl* + H* → HCl(g); crystal: Si₀.₅Ge₀.₅; face: (001)-2×1; strain: that of growth on Si; at the two atoms of one dimer (Si–Cl and Si–H))", "what_changes": "the cover of the other sites", "here": "none"}, {"series": "recombinative desorption, as the site changes (reaction: Cl* + H* → HCl(g); crystal: Si₀.₅Ge₀.₅; face: (001)-2×1; cover of the other sites: none; strain: that of growth on Si)", "what_changes": "the site", "here": "at the two atoms of one dimer (Si–Cl and Si–H)"}, {"series": "recombinative desorption, as the site's atoms change (reaction: Cl* + H* → HCl(g); crystal: Si₀.₅Ge₀.₅; face: (001)-2×1; cover of the other sites: none; site: the two atoms of one dimer; strain: that of growth on Si)", "what_changes": "the site's atoms", "here": "at the two atoms of one dimer (Si–Cl and Si–H)"}, {"series": "recombinative desorption, as the strain changes (reaction: Cl* + H* → HCl(g); crystal: Si₀.₅Ge₀.₅; face: (001)-2×1; cover of the other sites: none; at the two atoms of one dimer (Si–Cl and Si–H))", "what_changes": "the strain", "here": "that of growth on Si"}], "method": {"slab": "The slab has 7 atomic layers, and was built, before its strain, at the weighted mean of the r²SCAN+rVV10 lattice constants of Si and Ge. Its atoms are in one fixed random arrangement, apart from the site's, and other arrangements would give other values. Its lowest two layers are held, as is the underside's ending of H. The top's reconstruction and cover were chosen, and weren't tested against others. For this record DFT relaxed all but the 64 held atoms of the slab's 146 (Ge₅₅Si₅₇H₃₃Cl), in a periodic cell of 15.37 by 15.37 Å at 90° (2.36 nm²) that is 25 Å high.", "dft": "Plane-wave PAW DFT in our DFT code, with a cutoff of 510 eV (around which the plane waves fade out), the single k-point (0.25, 0.25), Gaussian smearing of 0.02 eV and a dipole correction. Each gas is one molecule in a box, at the same cutoff. Structures were converged on r²SCAN+rVV10's own forces, to 0.03 eV/Å unless a doubt says otherwise, by our optimiser, in which a learned potential only chooses the next point. Each energy is then a single point with a search for lower electronic states, magnetic ones included. The values in HSE06-D3(BJ), rev-vdW-DF2 and RPBE are such single points on r²SCAN+rVV10's structures, and not those methods' own minima or saddles. RPBE has no dispersion term, so can put a state that dispersion binds, as it does a large adsorbed molecule, far too high.", "search": "Paths were searched with the potential PET-MAD (PET-MAD-S 1.6, learned from r²SCAN without spin), with D3(BJ) added. From 3 choices of reacting atoms it relaxed 96 poses with the bonds half made, tried to climb from 4 of them to saddles, and drove the bonds from 10 other starts, and found 5 paths, repeats included. 2 of the lowest paths were then tried in DFT. The record gives one that runs downhill from the gas if there is one, and otherwise the lowest, preferring those without side reactions. A lower path, or another reaction altogether, may exist.", "zero_point_terms": "They are harmonic, from the vibrations of 8 atoms at and around the reacting bonds, with all the others held. Each is for r²SCAN+rVV10's own states, and needn't suit a method whose value is between others."}, "known_errors": ["This sort of step missed our check against measurements. Against 6 measured barriers to the desorption of H₂ from Si, Ge and diamond, and of HCl and HBr from Ge, with zero-point terms added and the lowest of our mechanisms for each, r²SCAN+rVV10 was off by 0.33 eV on average (15% of their mean size), and too high in 4. On the same structures the error was 0.34 eV (15%) in HSE06-D3(BJ), 0.43 eV (19%) in rev-vdW-DF2, 0.49 eV (21%) in RPBE. Of 8 differences over 0.3 eV between those cases, r²SCAN+rVV10 had the right sign in 8, and was off by 0.63 eV (39%) on average. Most of the references rest on desorption peaks with an assumed prefactor, and are uncertain by about 15%. The largest misses, on diamond, are each for one mechanism. ", "In 94 random steps of this kind, a second search with two to four times the tries found a path more than 0.1 eV lower, or one with no barrier, in 6, where barriers averaged 1.0 eV. Six slower ones hadn't ended, and neither search can find a mechanism that wasn't among its routes.", "On our structures, mostly of non-metals, VASP's single points repeated 133 of r²SCAN+rVV10's barriers to 0.008 eV on average (1% of their mean size), and 159 reaction energies to 0.012 eV (1%). A finer k-mesh moved such values by under 0.01 eV on average (under 1%), and by 0.17 eV at most.", "Energies are electronic ones, extrapolated to no smearing, with no zero-point, thermal or entropy terms and no spin–orbit coupling. They hold for this slab and coverage, and the slab's size wasn't varied for this case."], "reacting_bonds": {"site_and_mechanism": "the two groups join and leave", "bonds_to_form": ["Cl146–H145"], "bonds_to_break": ["Si12–H145"], "pairs_that_the_search_drew_together": ["Si11–H145"], "bonds_free_to_break_or_stay": ["Si11–Cl146"]}, "outcome": "No saddle was found, and the barrier is unknown. The atoms were dragged into the product's bonding, and fell out of it when they were let go. The path ends -0.41 eV from the products apart, with a force of 2.2 eV/Å, so it may rise well above them.", "values": [{"quantity": "barrier", "definition": "No saddle was found, in r²SCAN+rVV10. The other methods didn't test that.", "eV": null}, {"quantity": "reaction energy", "definition": "The energy of the products apart less that of the surface before the step. It's negative where the step releases energy. The surface after is the lowest of 3 relaxed forms.", "eV": {"r²SCAN+rVV10": 2.83, "HSE06-D3(BJ)": 2.75, "rev-vdW-DF2": 2.52, "RPBE": 2.2}, "agreement": "The slab's 3 methods with dispersion agree on the sign, and span 0.31 eV, or 11% of r²SCAN+rVV10's value. RPBE, without dispersion, has the same sign as r²SCAN+rVV10.", "zero_point_term_to_add_eV": {"r²SCAN+rVV10": -0.08}}], "notes": ["Some of this surface's bare mixed dimers have Si up, as a row's tilts were started alternating. ", "HSE06-D3(BJ)'s values are less sure, since the program warned of the surface before the step and the surface after the step (dispersion reference change)."], "states": {"about": "All of these are r²SCAN+rVV10's, unless a key names another method. An atom's number is its place in the cell, and a bonded neighbour is any atom within about 1.3 times the sum of the covalent radii, which at a saddle can be a mere contact. Energies count from the surface before the step, with any arriving gas far away. Stiff vibrations are the harmonic ones above 1300 cm⁻¹, of the atoms around the reacting bonds alone. Bader's charges are left out where their basins were doubtful, and on a slab with covalent bonds between like atoms, where their signs can mislead. Löwdin's are on another scale, and are too positive by the electrons that their orbitals miss, as their mean shows. A slab's gap and edges are those of the whole thin slab at its k-points, surface states and underside included, so they aren't the material's own. Those points omit Γ, so they can overstate even the slab's gap, and serve only to compare states. Where a molecule has no bound empty level, its LUMO is a state of its box. The dipole is the whole cell's, and is positive where its positive end is on top.", "in_order": [{"state": "the surface before the step", "is": "a minimum", "energy_eV": 0.0, "lengths_Å": {"Cl146–H145": 3.72, "Si12–H145": 1.49, "Si11–H145": 3.2, "Si11–Cl146": 2.08}, "stiff_vibrations_per_cm": [2167], "bonded_neighbours_Å": {"Si11": "Cl146 2.08, Si27 2.35, Si12 2.39, Ge23 2.39", "Si12": "H145 1.49, Ge24 2.38, Ge28 2.38, Si11 2.39", "H145": "Si12 1.49", "Cl146": "Si11 2.08"}, "loewdin_charges_e": {"Si11": 0.41, "Si12": 0.19, "H145": -0.04, "Cl146": -0.24, "mean of all atoms": 0.04}, "gap_eV": {"r²SCAN+rVV10": 0.79, "HSE06-D3(BJ)": 1.18}, "band_edges_from_the_vacuum_eV": {"r²SCAN+rVV10": {"highest_filled": -5.33, "lowest_empty": -4.54}, "HSE06-D3(BJ)": {"highest_filled": -5.48, "lowest_empty": -4.3}}, "dipole_e_Å": -0.31}, {"state": "the path's start", "is": "a minimum", "energy_eV": 0.0, "lengths_Å": {"Cl146–H145": 3.72, "Si12–H145": 1.49, "Si11–H145": 3.2, "Si11–Cl146": 2.08}}, {"state": "the path's end", "is": "no minimum, but the point to which the atoms were dragged", "energy_eV": 2.41, "lengths_Å": {"Cl146–H145": 1.66, "Si12–H145": 2.02, "Si11–H145": 2.15, "Si11–Cl146": 2.2}}, {"state": "the surface after the step", "is": "a minimum", "bonded_neighbours_Å": {"Si11": "Si12 2.34, Si27 2.38, Ge23 2.42", "Si12": "Si11 2.34, Ge24 2.35, Ge28 2.36"}, "loewdin_charges_e": {"Si11": -0.1, "Si12": 0.27, "mean of all atoms": 0.04}, "gap_eV": {"r²SCAN+rVV10": 0.78, "HSE06-D3(BJ)": 1.16}, "band_edges_from_the_vacuum_eV": {"r²SCAN+rVV10": {"highest_filled": -5.28, "lowest_empty": -4.5}, "HSE06-D3(BJ)": {"highest_filled": -5.42, "lowest_empty": -4.26}}, "dipole_e_Å": -0.24}, {"state": "the leaving gas", "is": "a molecule of HCl", "lengths_Å": {"Cl146–H145": 1.28}, "stiff_vibrations_per_cm": [2971], "bonded_neighbours_Å": {"H145": "Cl146 1.28", "Cl146": "H145 1.28"}, "loewdin_charges_e": {"H145": 0.28, "Cl146": -0.19, "mean of all atoms": 0.05}, "homo_lumo_gap_eV": {"r²SCAN+rVV10": 7.77, "HSE06-D3(BJ)": 8.29}}]}, "structures": {"about": "Positions in Å of the reacting groups and the atoms that hold them, with the vacuum along +z. The slab is periodic in its plane, so two bonded atoms may be printed a cell apart. The minima and saddles are r²SCAN+rVV10's.", "the path's start": "Si11 8.53 7.79 15.29; Si12 10.92 7.74 15.29; Ge23 7.80 5.84 14.13; Ge24 11.47 5.72 14.16; Si27 7.84 9.63 14.00; Ge28 11.46 9.68 14.03; H145 11.40 7.82 16.70; Cl146 7.72 7.87 17.20", "the surface after the step": "Si11 8.35 7.81 15.61; Si12 10.55 7.69 14.83; Ge23 7.78 5.93 14.19; Ge24 11.49 5.64 14.20; Si27 7.84 9.54 14.06; Ge28 11.46 9.71 14.02"}, "run_times": ["relaxations with the learned potential PET-MAD and D3(BJ) (146 atoms): 41 s on 8 vCPUs (AMD EPYC).", "r²SCAN+rVV10 relaxation in our DFT code, with the learned potential PET-MAD choosing the steps, 6 runs (144 to 146 atoms): 58 to 152 s each on 16 vCPUs (AMD EPYC).", "r²SCAN+rVV10 single point in our DFT code, with a search for lower electronic states, 9 runs (144 to 146 atoms): 191 to 564 s each on 16 vCPUs (AMD EPYC).", "search for the step's paths with the learned potential PET-MAD and D3(BJ) (146 atoms): 3,168 s on 16 vCPUs (AMD EPYC).", "r²SCAN+rVV10 search for saddles and their ends in our DFT code, with the learned potential PET-MAD choosing the steps (146 atoms): 25,101 s on 16 vCPUs (AMD EPYC).", "r²SCAN+rVV10 relaxation of a molecule in our DFT code, with the learned potential PET-MAD choosing the steps (2 atoms): 26 s on 8 vCPUs (AMD EPYC).", "r²SCAN+rVV10 single point of a molecule in our DFT code, with a search for lower electronic states (2 atoms): 21 s on 8 vCPUs (AMD EPYC).", "rev-vdW-DF2 single point of a molecule in our DFT code, with a search for lower electronic states (2 atoms): 10 s on 8 vCPUs (AMD EPYC).", "RPBE single point of a molecule in our DFT code, with a search for lower electronic states (2 atoms): 6 s on 8 vCPUs (AMD EPYC).", "HSE06-D3(BJ) single point of a molecule in our DFT code, with a search for lower electronic states (2 atoms): 10 s on 8 vCPUs (AMD EPYC).", "rev-vdW-DF2 single point in our DFT code, with a search for lower electronic states, 2 runs (144 to 146 atoms): 148 s each on 16 vCPUs (AMD EPYC).", "RPBE single point in our DFT code, with a search for lower electronic states, 2 runs (144 to 146 atoms): 116 to 146 s each on 16 vCPUs (Intel Xeon).", "HSE06-D3(BJ) single point in our DFT code, with a search for lower electronic states, 2 runs (144 to 146 atoms): 30 to 34 s each on one H200.", "r²SCAN+rVV10 force constants by finite differences in our DFT code, 2 runs (144 to 146 atoms): 791 to 932 s each on 16 vCPUs (AMD EPYC).", "r²SCAN+rVV10 force constants by finite differences in our DFT code (2 atoms): 21 s on 8 vCPUs (AMD EPYC)."]}